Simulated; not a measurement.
{"formula": "CrO(SeO4)", "space_group": "P-1", "property": "a calculation that gave no result", "of": {"calculation": "a fit to the energies of spin orders", "settings": {"transition": "Néel"}}, "method": {"name": "a fit to the energies of spin orders, for the crystal as relaxed in r²SCAN", "program": "The DFT code for the ground state"}, "notes": ["The remaining notes are on the crystal's structure and ground state.", "r²SCAN can choose the wrong magnetic order, or give one to a crystal that really has none."], "caution": "The crystal's structure or ground state is in some doubt; see the notes after the results.", "structure": {"cell": {"a": 5.242, "b": 5.265, "c": 7.008, "alpha": 109.67, "beta": 109.46, "gamma": 91.14}, "sites": [["Cr", "1a", 0, 0, 0], ["Cr", "1b", 0, 0, 0.5], ["Se", "2i", 0.3788, 0.6244, 0.2512], ["O", "2i", 0.0442, 0.9585, 0.7419], ["O", "2i", 0.2507, 0.7336, 0.0482], ["O", "2i", 0.2748, 0.7575, 0.4583], ["O", "2i", 0.2855, 0.3237, 0.6558], ["O", "2i", 0.3174, 0.2908, 0.1579]], "relaxed_in": "r²SCAN", "starting_structure": "a calculated one from the Alexandria database"}, "ground_state": {"method": "r²SCAN", "program": "dft", "energy_above_hull_meV_per_atom": 55, "magnetic_order": "antiferromagnetic", "kind_of_order_is_decided_in_this_method": false}, "notes_on_the_results": {"notes": ["The calculation in r²SCAN gave no ordering temperature. The couplings were to be fitted to the energies of collinear orders. 14 runs were made, in cells of up to 28 atoms, of which 7 are left out, for moments that changed their sizes or directions. The k-meshes have 60 to 120 points. That leaves too few to fix the couplings, so there are no values. Spins that turn over or change size with their order don't follow a Heisenberg model.", "The remaining notes are on the crystal's structure and ground state.", "The magnetic order is undecided, since the lowest states are too close to rank with confidence.", "Without a U, the gap in r²SCAN of a compound with moments on an open d shell can be several times too narrow."]}, "run_times": {"this_calculation": ["r²SCAN single point, 14 runs (spin-polarised): from 13 s (14 atoms, 120 k-points) to 25 s (28 atoms, 64 k-points) on 16 vCPUs (AMD EPYC), summing to 4.1 min."]}}